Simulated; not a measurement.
{"material": "amorphous SiO₂/largely crystalline HfO₂ with an oxide layer of 75% Ba and 25% Yb", "family": "dipole layers between amorphous silica and largely crystalline hafnia", "design": {"dopant": "Yb", "codopant": "Ba", "share": 75}, "added_cations_1e14_per_cm2": {"Ba": 5.44, "Yb": 1.81}, "method": "Learned potentials made this structure. NEP89 quenched the two films, and PET-MAD relaxed them, and then, with every mass set to 25 u, melted the middle of the stack at 5000 K, held it at 3200 K for 4.5 ps, cooled it to 1400 K in 9 ps and then to 100 K, and relaxed it. r²SCAN in VASP at 420 eV (PAW, Γ point, dipole correction) then relaxed it for up to 12 steps, towards 0.12 eV/Å. Atoms tagged 0 stayed where the potentials put them, and those tagged 2 moved as one body. A threshold shift is the vacuum step of a blank, which is the same stack with a layer of HfO₂, less this stack's. The learned potential is poor for open 4f shells, so it melted Lu in place of Yb, and only the DFT relaxation tells the two apart. There Yb is trivalent, with its 4f electrons held in the core, so their levels are left out of the gap. Our DFT code has no PAW file of Eu, Gd or Yb with 4f in the core, so VASP calculated these cells. The undoped ones are our DFT code's.", "check_against_measurements": "This method missed its check: for six elements, differences between mean shifts were 0.32 V off, where 0.25 was allowed and predicting no change gives 0.44. That supports a large change's direction, and not its size. The other quantities are unchecked. No measured shift was compared for Ba. No measured shift was compared for Yb.", "limits": "There is no silicon channel, gate metal or fixed charge, and the layer was put at the interface by hand. The potentials have no explicit long-range electrostatics. PET-MAD's energies favour large dipoles more than r²SCAN's do, so it probably exaggerates differences between layers. The slab's free faces can set its gap. The melt's height is fixed by an assumed volume for each oxide, which the added thickness mostly repeats.", "note": "This is one small glass. Its step scatters from glass to glass by 0.6 to 1.2 V, depending on the layer, so only the mean of many is a prediction. A state's shares are of its weight inside VASP's PAW spheres, and another division would give other shares.", "zero_of_the_shifts": "The blank only adds HfO₂ to HfO₂, which should shift nothing, yet its vacuum step lies 0.26 ± 0.05 V from that of the stack with no layer, for an unknown cause. So the zero of these shifts is unsure by about that much, and those from the blank were mostly more negative than the measured ones.", "threshold_shift_of_all_cells_V": {"mean": -1.179, "standard_error": 0.086, "cells": 127, "mean_from_the_stack_with_no_layer": -0.911}, "r2SCAN": {"vacuum_step_hafnia_less_silica_eV": 0.041, "slab_gap_eV": 3.817, "highest_filled_state_shares": {"O": 0.93, "Si": 0.0, "Hf": 0.05, "Ba": 0.02, "Yb": 0.0}, "lowest_empty_state_shares": {"O": 0.55, "Si": 0.3, "Hf": 0.0, "Ba": 0.02, "Yb": 0.12}, "threshold_shift_V": -1.629, "largest_force_left_eV_per_angstrom": 0.563, "dopants": {"Ba": {"effective_coordination_number": 5.14, "oxygen_bond_angstrom": 2.683, "share_of_its_oxygens_on_Si": 0.56, "share_of_its_oxygens_on_Hf": 0.44}, "Yb": {"effective_coordination_number": 3.98, "oxygen_bond_angstrom": 2.103, "share_of_its_oxygens_on_Si": 0.6, "share_of_its_oxygens_on_Hf": 0.3}}, "Si_O_Si_bridges": 43, "oxygens_on_one_Si": 10, "O_O_bonds": 0}, "structure_from_the_learned_potentials": {"cell_angstrom": [10.5, 10.5, 30.0], "elements": "O Si O O Si O O O O O O O Si Si O O Si Si O O Si O O O O O O Si Si O Si Si O Si Si Si O Si O O O Si Si O O O O O Si Si O O Si Si O O O O O O Si O O O O Si O O O O Si O O O O Hf O O Hf O O O O O O O Hf O O O O O O Hf O O O O Hf O O O Hf Hf O O Hf Hf O O O O O O O O Hf O Hf O Hf Hf O Hf O Hf O Hf O Hf Hf O Hf O O Hf O Hf Hf O O Hf O Hf O O O O Ba O O Ba Yb O O O Ba Ba Yb Ba Ba", "tags": "11101010001001110000010010011111101100010101111100010010000101001011001012222211221111222121212211221211112221111112122212222121211121212221121111111111111111111", "positions_angstrom": [[4.482, 5.045, 10.629], [1.971, 7.339, 11.941], [0.035, 3.889, 12.453], [10.174, 3.996, 5.487], [7.36, 1.313, 11.459], [6.128, 1.006, 5.965], [7.118, 0.324, 12.647], [4.032, 7.667, 8.588], [0.287, 7.834, 7.803], [8.171, 8.088, 8.153], [4.699, 9.211, 13.78], [9.475, 1.37, 5.878], [5.433, 10.312, 6.859], [3.46, 4.079, 9.809], [9.775, 8.542, 10.178], [8.243, 7.648, 12.263], [9.619, 8.668, 8.553], [2.504, 10.096, 7.121], [2.319, 4.42, 5.866], [2.261, 8.677, 6.319], [0.765, 8.012, 6.259], [6.903, 6.906, 10.206], [1.303, 0.606, 6.748], [10.314, 9.224, 5.648], [9.896, 4.27, 16.669], [5.412, 8.695, 6.542], [7.575, 3.194, 5.789], [4.461, 5.404, 12.247], [3.683, 9.602, 12.65], [3.718, 2.521, 9.882], [7.23, 6.48, 11.721], [8.879, 3.944, 12.642], [10.054, 3.996, 10.044], [4.936, 7.294, 7.284], [8.742, 3.49, 15.786], [0.741, 3.515, 11.001], [6.409, 2.52, 8.091], [6.594, 1.3, 9.153], [6.242, 6.45, 7.731], [1.049, 1.942, 11.043], [8.523, 5.543, 8.711], [9.709, 8.304, 11.809], [10.264, 0.127, 6.532], [5.922, 1.634, 10.631], [2.015, 4.397, 10.545], [2.305, 8.692, 12.788], [4.549, 4.191, 13.232], [5.789, 6.421, 12.46], [9.132, 2.937, 6.196], [0.816, 5.0, 6.119], [6.099, 10.469, 8.342], [2.138, 7.623, 10.339], [6.217, 2.586, 6.466], [9.75, 4.507, 8.585], [3.032, 6.252, 12.48], [9.269, 3.171, 7.8], [0.504, 5.069, 7.717], [4.152, 6.164, 6.408], [0.719, 6.55, 5.555], [3.943, 9.383, 10.872], [3.755, 4.588, 6.638], [8.102, 5.134, 11.877], [2.544, 9.824, 8.713], [3.454, 4.271, 8.202], [0.366, 7.096, 12.157], [7.463, 6.754, 8.724], [8.816, 4.189, 14.236], [8.22, 2.574, 12.121], [3.888, 0.28, 6.718], [4.923, 3.544, 6.14], [3.227, 8.558, 9.633], [9.679, 10.195, 7.995], [1.389, 0.7, 20.725], [2.732, 2.412, 22.493], [0.006, 2.404, 22.688], [4.136, 7.654, 22.983], [2.764, 0.655, 24.444], [8.016, 0.656, 24.444], [10.327, 4.158, 18.795], [4.111, 0.498, 20.891], [0.0, 5.9, 22.692], [8.01, 4.155, 24.458], [1.069, 4.203, 20.589], [8.838, 4.189, 20.692], [3.741, 4.28, 20.771], [3.749, 5.947, 18.802], [9.383, 4.151, 22.983], [2.76, 4.152, 24.453], [0.326, 0.649, 24.502], [4.091, 3.596, 17.073], [2.724, 5.898, 22.496], [6.986, 0.291, 19.597], [7.974, 5.898, 22.498], [7.939, 6.053, 20.391], [7.983, 2.414, 22.497], [0.007, 9.399, 22.684], [4.432, 9.272, 18.955], [3.688, 2.31, 19.228], [1.474, 2.403, 24.075], [8.013, 7.652, 24.448], [3.848, 7.532, 20.865], [5.572, 7.658, 24.513], [5.161, 7.413, 19.15], [2.861, 1.913, 17.296], [0.86, 8.13, 16.873], [4.705, 0.905, 17.122], [4.136, 4.155, 22.982], [6.725, 2.406, 24.08], [5.253, 9.403, 22.691], [8.96, 1.917, 15.57], [9.115, 0.648, 20.903], [1.082, 5.78, 18.662], [9.278, 7.557, 20.867], [2.362, 0.115, 18.373], [5.75, 7.423, 17.24], [0.322, 7.652, 24.508], [4.748, 4.096, 18.918], [5.576, 0.655, 24.505], [9.388, 7.65, 22.98], [5.569, 4.155, 24.512], [8.225, 9.37, 20.351], [4.142, 0.657, 22.979], [2.761, 7.652, 24.45], [6.72, 5.904, 24.083], [5.257, 2.407, 22.69], [7.954, 2.226, 20.274], [5.25, 5.906, 22.697], [2.602, 9.686, 20.242], [2.731, 9.402, 22.495], [2.408, 5.982, 20.325], [0.08, 7.572, 18.544], [1.958, 1.153, 15.741], [1.473, 9.399, 24.075], [8.439, 7.126, 15.632], [7.983, 9.402, 22.496], [2.126, 2.497, 20.492], [0.319, 4.15, 24.509], [9.393, 0.651, 22.978], [6.723, 9.404, 24.077], [6.807, 7.838, 20.247], [6.153, 2.686, 19.497], [1.469, 5.899, 24.079], [8.979, 6.06, 18.615], [5.109, 0.74, 19.107], [9.044, 2.546, 18.714], [1.273, 2.753, 18.421], [9.239, 9.097, 18.685], [8.033, 0.993, 9.935], [3.376, 9.087, 16.409], [9.94, 9.514, 12.782], [6.344, 5.473, 19.211], [0.488, 1.128, 13.63], [7.395, 6.07, 17.012], [7.275, 4.026, 16.29], [1.475, 7.971, 19.949], [3.2, 0.637, 12.584], [10.255, 0.613, 17.502], [0.108, 6.394, 15.02], [2.811, 0.946, 10.554], [5.453, 2.663, 14.887], [7.228, 9.072, 14.4]]}, "structure_after_r2SCAN": {"cell_angstrom": [10.5, 10.5, 30.0], "elements": "O Si O O Si O O O O O O O Si Si O O Si Si O O Si O O O O O O Si Si O Si Si O Si Si Si O Si O O O Si Si O O O O O Si Si O O Si Si O O O O O O Si O O O O Si O O O O Si O O O O Hf O O Hf O O O O O O O Hf O O O O O O Hf O O O O Hf O O O Hf Hf O O Hf Hf O O O O O O O O Hf O Hf O Hf Hf O Hf O Hf O Hf O Hf Hf O Hf O O Hf O Hf Hf O O Hf O Hf O O O O Ba O O Ba Yb O O O Ba Ba Yb Ba Ba", "tags": "11101010001001110000010010011111101100010101111100010010000101001011001012222211221111222121212211221211112221111112122212222121211121212221121111111111111111111", "positions_angstrom": [[4.519, 4.955, 10.613], [1.978, 7.291, 11.915], [-0.0, 3.874, 12.415], [10.174, 3.996, 5.487], [7.4, 1.174, 11.407], [6.128, 1.006, 5.965], [7.105, 0.202, 12.591], [4.032, 7.667, 8.588], [0.287, 7.834, 7.803], [8.171, 8.088, 8.153], [4.705, 9.191, 13.714], [9.475, 1.37, 5.878], [5.433, 10.312, 6.859], [3.485, 4.012, 9.796], [9.778, 8.487, 10.171], [8.267, 7.439, 12.222], [9.619, 8.668, 8.553], [2.504, 10.096, 7.121], [2.319, 4.42, 5.866], [2.261, 8.677, 6.319], [0.765, 8.012, 6.259], [6.863, 6.865, 10.195], [1.303, 0.606, 6.748], [10.314, 9.224, 5.648], [9.611, 3.795, 16.423], [5.412, 8.695, 6.542], [7.575, 3.194, 5.789], [4.451, 5.314, 12.236], [3.682, 9.582, 12.598], [3.717, 2.439, 9.793], [7.188, 6.344, 11.686], [8.827, 3.796, 12.503], [10.085, 4.031, 10.036], [4.936, 7.294, 7.284], [8.431, 3.061, 15.562], [0.751, 3.497, 10.989], [6.409, 2.52, 8.091], [6.594, 1.3, 9.153], [6.242, 6.45, 7.731], [0.998, 1.913, 10.976], [8.523, 5.543, 8.711], [9.692, 8.152, 11.789], [10.264, 0.127, 6.532], [5.983, 1.685, 10.634], [2.06, 4.333, 10.566], [2.306, 8.662, 12.735], [4.466, 4.075, 13.188], [5.773, 6.321, 12.469], [9.132, 2.937, 6.196], [0.816, 5.0, 6.119], [6.099, 10.469, 8.342], [2.12, 7.611, 10.313], [6.217, 2.586, 6.466], [9.75, 4.507, 8.585], [3.053, 6.215, 12.43], [9.269, 3.171, 7.8], [0.504, 5.069, 7.717], [4.152, 6.164, 6.408], [0.719, 6.55, 5.555], [3.95, 9.36, 10.843], [3.755, 4.588, 6.638], [7.969, 4.931, 11.754], [2.544, 9.824, 8.713], [3.454, 4.271, 8.202], [0.386, 6.991, 12.12], [7.463, 6.754, 8.724], [8.659, 3.864, 14.078], [8.406, 2.368, 11.924], [3.888, 0.28, 6.718], [4.923, 3.544, 6.14], [3.215, 8.544, 9.623], [9.679, 10.195, 7.995], [0.958, 0.222, 20.262], [2.305, 1.968, 22.062], [-0.421, 1.959, 22.257], [3.709, 7.209, 22.552], [2.337, 0.21, 24.013], [7.589, 0.211, 24.014], [9.944, 3.701, 18.518], [3.659, 0.109, 20.484], [-0.427, 5.456, 22.262], [7.583, 3.71, 24.028], [0.712, 3.712, 20.225], [8.445, 3.749, 20.288], [3.376, 3.863, 20.364], [3.345, 5.512, 18.394], [8.956, 3.706, 22.553], [2.333, 3.708, 24.023], [-0.102, 0.204, 24.072], [3.719, 3.199, 16.671], [2.296, 5.453, 22.065], [6.561, -0.136, 19.202], [7.546, 5.454, 22.067], [7.524, 5.615, 19.98], [7.556, 1.97, 22.067], [-0.42, 8.954, 22.254], [4.046, 8.835, 18.593], [3.337, 1.912, 18.824], [1.047, 1.958, 23.645], [7.586, 7.207, 24.018], [3.449, 7.082, 20.452], [5.144, 7.214, 24.082], [4.76, 6.972, 18.761], [2.515, 1.542, 16.926], [0.493, 7.749, 16.671], [4.367, 0.511, 16.737], [3.709, 3.71, 22.552], [6.298, 1.962, 23.65], [4.826, 8.958, 22.261], [8.59, 1.482, 15.306], [8.684, 0.188, 20.484], [0.646, 5.351, 18.344], [8.86, 7.121, 20.435], [2.08, -0.265, 17.997], [5.38, 7.056, 16.871], [-0.106, 7.207, 24.077], [4.373, 3.678, 18.52], [5.149, 0.21, 24.075], [8.961, 7.205, 22.55], [5.142, 3.71, 24.081], [7.765, 8.936, 19.942], [3.715, 0.212, 22.549], [2.334, 7.207, 24.02], [6.293, 5.459, 23.653], [4.83, 1.963, 22.26], [7.543, 1.772, 19.867], [4.822, 5.462, 22.266], [2.223, 9.23, 19.848], [2.304, 8.957, 22.064], [2.02, 5.524, 19.928], [-0.359, 7.14, 18.29], [1.626, 0.746, 15.405], [1.046, 8.954, 23.645], [8.167, 6.73, 15.346], [7.556, 8.957, 22.065], [1.76, 1.994, 20.079], [-0.108, 3.706, 24.079], [8.966, 0.206, 22.547], [6.296, 8.959, 23.647], [6.388, 7.383, 19.86], [5.774, 2.258, 19.052], [1.042, 5.454, 23.649], [8.567, 5.614, 18.235], [4.692, 0.314, 18.71], [8.684, 2.08, 18.351], [0.917, 2.318, 18.061], [8.774, 8.652, 18.282], [8.011, 0.825, 9.875], [3.063, 8.704, 16.04], [9.858, 9.366, 12.761], [5.939, 5.06, 18.795], [0.122, 1.062, 13.485], [6.993, 5.684, 16.621], [6.944, 3.606, 15.956], [1.072, 7.538, 19.629], [3.217, 0.623, 12.533], [9.99, 0.136, 17.263], [-0.091, 5.941, 14.927], [2.766, 0.919, 10.557], [5.166, 2.107, 14.542], [7.209, 8.881, 14.38]]}, "run_times": ["melt and quench of 2 cells with the learned potential PET-MAD, 64 runs (161 atoms): 2,278 to 5,481 s each on 4 vCPUs (AMD EPYC, Intel Xeon).", "r²SCAN relaxation in VASP, 127 runs (161 atoms): 1,347 to 9,140 s each on 16 vCPUs (AMD EPYC, Intel Xeon).", "HSE06 single point in VASP, 4 runs (161 atoms): 1,898 to 2,344 s each on 16 vCPUs (AMD EPYC)."]}